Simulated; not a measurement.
{"formula": "Na3SbS4", "space_group": "P-42_1c", "property": "electronic permittivity and Born charges", "method": {"name": "HSE06 perturbation theory, with the ions held, on the structure from r²SCAN", "program": "dft", "known_error": "In our tests of HSE06 on 19 crystals without moments, the electronic permittivity was typically 2% from the measured one, and at worst 35% too low."}, "notes": ["The indices and the reflectance, at normal incidence, hold well below the gap and above the vibrations, and the polarisability is by Clausius and Mossotti's relation. A single permittivity is a mean over directions, and the single index and the reflectance follow from the mean electronic permittivity. The principal indices are listed lowest first, and the birefringence is their spread.", "Tensors have x along a and y in the plane of a and b, and a Born tensor is that of the atom at its site's listed position, with a row for each direction of the field. An element's sites are numbered in the structure's order.", "The structure's stability wasn't tested in HSE06.", "The values leave out spin–orbit coupling.", "The remaining notes are on the crystal's structure and ground state.", "The gap in r²SCAN is typically 20 to 30% too narrow, by our tests."], "structure": {"cell": {"a": 7.133, "c": 7.34}, "sites": [["Na", "2a", 0, 0, 0], ["Na", "4d", 0, 0.5, 0.0783], ["Sb", "2b", 0, 0, 0.5], ["S", "8e", 0.1702, 0.2104, 0.3191]], "relaxed_in": "r²SCAN", "starting_structure": "a measured one from the Crystallography Open Database"}, "values": {"electronic_permittivity": 4.16, "refractive_index": 2.04, "principal_refractive_indices": [2.031, 2.045, 2.045], "birefringence": 0.014, "reflectance_below_the_gap": 0.117, "electronic_polarisability_Å3_per_formula_unit": 22.9, "electronic_permittivity_tensor": [[4.18, 0, 0], [0, 4.18, 0], [0, 0, 4.13]], "born_charges_e": [{"site": "Na1", "mean": 1.28, "tensor": [[1.18, 0.03, 0], [-0.03, 1.18, 0], [0, 0, 1.49]]}, {"site": "Na2", "mean": 1.2, "tensor": [[1.41, 0.06, 0], [-0.14, 1.11, 0], [0, 0, 1.09]]}, {"site": "Sb", "mean": 3.01, "tensor": [[3.03, 0.03, 0], [-0.03, 3.03, 0], [0, 0, 2.99]]}, {"site": "S", "mean": -1.68, "tensor": [[-1.55, -0.27, 0.13], [-0.17, -1.82, 0.28], [0.14, 0.28, -1.66]]}]}, "ground_state": {"method": "r²SCAN", "program": "dft", "energy_above_hull_meV_per_atom": 0, "magnetic_order": "none"}, "run_times": {"this_property": ["HSE06 single point (16 atoms, 3×3×3 k-mesh): 35 s on 16 vCPUs (Intel Xeon).", "HSE06 DFPT permittivity and Born charges with their ground state (16 atoms, 3×3×3 k-mesh, further k-points of its own for the field's response): 99 s on 32 vCPUs (Intel Xeon).", "Together these used 62 vCPU-minutes."]}}